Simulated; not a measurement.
{"title": "First ligand exchange, on hydroxylated anatase TiO₂(001), with 4.7 terminal OH per nm²: Ti(OiPr)₄ binds at O–H and loses OiPr as iPrOH", "sort": "first ligand exchange", "process": "Steps of this sort occur in a precursor's half-cycle of atomic layer deposition. These molecules and this surface are one of many combinations that were calculated for comparison, and need not be a working process.", "equation": "O–H* + Ti(OiPr)₄ → O–Ti(OiPr)₃* + iPrOH", "notation": "A star marks what is bound to the surface. OiPr is isopropoxo.", "surface": "hydroxylated anatase TiO₂(001), with 4.7 terminal OH per nm²", "molecules": ["Ti(OiPr)₄, tetraisopropoxotitanium (TTIP)", "iPrOH, isopropanol"], "series": [{"series": "on several surfaces: Ti(OiPr)₄ binds at X–H and loses OiPr as iPrOH", "what_changes": "the surface", "here": "hydroxylated anatase TiO₂(001), with 4.7 terminal OH per nm²"}, {"series": "on hydroxylated anatase TiO₂(001), with 4.7 terminal OH per nm²: TiL₄ binds at O–H and loses L as HL", "what_changes": "the ligand L", "here": "OiPr"}, {"series": "on hydroxylated anatase TiO₂(001), with 4.7 terminal OH per nm²: Ti(OiPr)₄ loses one OiPr after another, the first as it arrives from the gas", "what_changes": "the number of ligands already lost", "here": 0}], "method": {"slab": "The slab was cut from the bulk crystal, with 4 trilayers, of which the lowest 2 are held. Split water has opened every third row of its Ti–O–Ti bridges, at places that were sought with the learned potential PET-MAD and ranked in r²SCAN+rVV10. Its back has the same ending, which is held too. The cell has r²SCAN+rVV10's own lattice constants. The spacing of the opened rows is this cell's, and the slab leaves out the real clean face's reconstruction. One OH in six gives no hydrogen bond. For this record DFT relaxed all but the 63 held atoms of the slab's 126 (Ti₃₆H₁₂O₇₈), in a periodic cell of 11.33 by 11.33 Å at 90° (1.28 nm²) that is 30 Å high.", "dft": "Plane-wave PAW DFT in our DFT code, with a cutoff of 540 eV (around which the plane waves fade out), a 2×2 mesh of k-points shifted from Γ by 0.5 and 0.5 of a step, Gaussian smearing of 0.01 eV and a dipole correction. Each gas is one molecule in a box, at the same cutoff. Structures were converged on r²SCAN+rVV10's own forces, to 0.03 eV/Å unless a doubt says otherwise, by our optimiser, in which a learned potential only chooses the next point. Each energy is then a single point with a search for lower electronic states, magnetic ones included. The values in HSE06-D3(BJ), rev-vdW-DF2, RPBE and ωB97M-V are such single points on r²SCAN+rVV10's structures, and not those methods' own minima or saddles. RPBE has no dispersion term, so can put a state that dispersion binds, as it does a large adsorbed molecule, far too high.", "search": "Paths were searched with the potential PET-MAD (PET-MAD-S 1.6, learned from r²SCAN without spin), with D3(BJ) added. From 26 choices of reacting atoms it relaxed 271 poses with the bonds half made, tried to climb from 40 of them to saddles, and drove the bonds from 20 other starts, and found 37 paths, repeats included. The choices were of these sorts: at an OH bonded to one Ti, with that group's own hydrogen; at an OH bonded to one Ti, with the proton of a neighbour, an OH bonded to one Ti; at an OH bonded to one Ti, with that group's own hydrogen, from a start that also touches an OH bonded to one Ti; at an OH bonded to one Ti, with that group's own hydrogen, from a start that also touches an O atom bonded to three Ti. A second learned potential made 192 further searches for saddles and relaxed 200 poses of the adsorbed gas. The path that is given began as the second potential's proposal. 5 of the lowest paths were then tried in DFT. The record gives one that runs downhill from the gas if there is one, and otherwise the lowest, preferring those without side reactions. Each saddle has a negative curvature in DFT, and was followed down on both sides. A lower path, or another reaction altogether, may exist. Any barrier between the gas and the path's start wasn't searched for in DFT.", "zero_point_terms": "They are harmonic, from the vibrations of 13 atoms at and around the reacting bonds, with all the others held. Each is for r²SCAN+rVV10's own states, and needn't suit a method whose value is between others. None is given for a value whose free molecule isn't wholly among those atoms.", "warnings": "The optimiser's points go through the program's interface for dynamics, which can warn of a trajectory's energy whenever the search jumps to an unrelated structure. A real change of electronic state at a given structure shows against its single point, and is then listed as a doubt."}, "known_errors": ["This sort of step missed our check against measurements. Against 4 measured apparent activation energies, of silanes with silica's OH and of water with Al–CH₃, with zero-point terms added, r²SCAN+rVV10 was off by 0.27 eV on average (31% of their mean size), and too low in 2. On the same structures the error was 0.26 eV (30%) in HSE06-D3(BJ), 0.28 eV (33%) in rev-vdW-DF2, 0.48 eV (56%) in RPBE. Of 5 differences over 0.3 eV between those cases, r²SCAN+rVV10 had the right sign in 3, and was off by 0.45 eV (55%) on average. One reference was measured in supercritical CO₂, and one is our slope through two measured rates. No barrier of a metal precursor, or on a nitride, was checked. As a rough test of energies, one molecule's ligand exchanges in r²SCAN+rVV10 released this share of a whole cycle's measured heat, which includes the film's condensation: 72% for Al₂O₃.", "In 97 random steps of this kind, searched with one potential, a second search with twice the tries found a path more than 0.1 eV lower, or one with no barrier, in 16, where barriers averaged 0.9 eV. Three slower ones hadn't ended, and neither search can find a mechanism that wasn't among its routes.", "On our structures, mostly of non-metals, VASP's single points repeated 133 of r²SCAN+rVV10's barriers to 0.008 eV on average (1% of their mean size), and 159 reaction energies to 0.012 eV (1%). A finer k-mesh moved such values by under 0.01 eV on average (under 1%), and by 0.17 eV at most.", "Energies are electronic ones, extrapolated to no smearing, with no zero-point, thermal or entropy terms and no spin–orbit coupling. They hold for this slab and coverage, and the slab's size wasn't varied for this case."], "doubts": ["Some of these results are doubtful; see the notes after them."], "reacting_bonds": {"site_and_mechanism": "at an OH bonded to one Ti, with the proton of a neighbour, an OH bonded to one Ti", "bonds_to_form": ["H125–O142", "Ti127–O117"], "bonds_to_break": ["O118–H125"], "bonds_free_to_break_or_stay": ["Ti127–O142"]}, "outcome": "One saddle was found on the path. The path's largest rise is from the adsorbed complex to the products apart.", "values": [{"quantity": "barrier", "definition": "The energy of the saddle less that of the adsorbed complex. The path itself starts 0.17 eV above the latter, and no barrier between those two was calculated.", "eV": {"r²SCAN+rVV10": 0.17, "HSE06-D3(BJ)": 0.21, "rev-vdW-DF2": 0.23, "RPBE": 0.38, "ωB97M-V": 0.19}, "agreement": "The slab's 4 methods with dispersion span 0.06 eV, or 35% of r²SCAN+rVV10's value.", "zero_point_term_to_add_eV": {"r²SCAN+rVV10": -0.08}}, {"quantity": "saddle's energy from the gas", "definition": "The energy of the saddle less that of the reactants apart. It's negative where the saddle lies below the gas's level.", "eV": {"r²SCAN+rVV10": -1.41, "HSE06-D3(BJ)": -1.51, "rev-vdW-DF2": -1.18, "RPBE": 0.57, "ωB97M-V": -1.35}, "agreement": "The slab's 4 methods with dispersion agree on the sign, and span 0.33 eV, or 23% of r²SCAN+rVV10's value. RPBE, without dispersion, has the opposite sign to r²SCAN+rVV10."}, {"quantity": "reverse barrier", "definition": "The energy of the saddle less that of the path's end.", "eV": {"r²SCAN+rVV10": 0.07, "HSE06-D3(BJ)": 0.07, "rev-vdW-DF2": 0.07, "RPBE": 0.04, "ωB97M-V": 0.12}, "agreement": "The slab's 4 methods with dispersion span 0.05 eV.", "zero_point_term_to_add_eV": {"r²SCAN+rVV10": -0.1}}, {"quantity": "largest rise", "definition": "Each method's own largest rise from one state to a later one, between the reactants and the products, among the states that it calculated. In r²SCAN+rVV10 it's from the adsorbed complex to the products apart.", "eV": {"r²SCAN+rVV10": 1.03, "HSE06-D3(BJ)": 0.89, "rev-vdW-DF2": 0.91, "RPBE": 0.57, "ωB97M-V": 0.97}, "agreement": "The slab's 4 methods with dispersion span 0.14 eV, or 14% of r²SCAN+rVV10's value."}, {"quantity": "adsorption energy", "definition": "The energy of the adsorbed complex less that of the reactants apart. It's negative where the gas binds, before it reacts. Only places near the reacting sites were searched.", "eV": {"r²SCAN+rVV10": -1.58, "HSE06-D3(BJ)": -1.72, "rev-vdW-DF2": -1.41, "RPBE": 0.2, "ωB97M-V": -1.55}, "agreement": "The slab's 4 methods with dispersion agree on the sign, and span 0.31 eV, or 20% of r²SCAN+rVV10's value. RPBE, without dispersion, has the opposite sign to r²SCAN+rVV10."}, {"quantity": "reaction energy", "definition": "The energy of the products apart less that of the reactants apart. It's negative where the step releases energy. The surface after was relaxed from this path's end, and may not be in its lowest form.", "eV": {"r²SCAN+rVV10": -0.55, "HSE06-D3(BJ)": -0.82, "rev-vdW-DF2": -0.5, "RPBE": 0.31, "ωB97M-V": -0.58}, "agreement": "The slab's 4 methods with dispersion agree on the sign, and span 0.32 eV, or 58% of r²SCAN+rVV10's value. RPBE, without dispersion, has the opposite sign to r²SCAN+rVV10."}, {"quantity": "reaction energy to the lowest product found", "definition": "The same equation's energy, to the lowest product of a separate search over sites and conformers, which a learned potential proposed and DFT relaxed. No path to that product was calculated. This case's series take this value. Its route or site, before it relaxed: at an OH bonded to one Ti, with that group's own hydrogen, from a start that also touches an OH bonded to one Ti. In it O116 is bonded to H121, Ti105 and Ti127; O123 is bonded to Ti106 and Ti127; Ti127 is bonded to O131, O153, O164, O123 and O116.", "eV": {"r²SCAN+rVV10": -1.26, "HSE06-D3(BJ)": -1.41, "rev-vdW-DF2": -1.05, "RPBE": 0.15, "ωB97M-V": -1.24}, "agreement": "The slab's 4 methods with dispersion agree on the sign, and span 0.36 eV, or 29% of r²SCAN+rVV10's value. RPBE, without dispersion, has the opposite sign to r²SCAN+rVV10."}, {"quantity": "reaction energy before anything leaves", "definition": "The energy of the path's end less that of the reactants apart.", "eV": {"r²SCAN+rVV10": -1.48, "HSE06-D3(BJ)": -1.58, "rev-vdW-DF2": -1.25, "RPBE": 0.53, "ωB97M-V": -1.47}, "agreement": "The slab's 4 methods with dispersion agree on the sign, and span 0.33 eV, or 22% of r²SCAN+rVV10's value. RPBE, without dispersion, has the opposite sign to r²SCAN+rVV10."}, {"quantity": "desorption energy of what leaves", "definition": "The energy of the products apart less that of the path's end. It includes the surface's relaxation afterwards, and no barrier to it was searched for.", "eV": {"r²SCAN+rVV10": 0.92, "HSE06-D3(BJ)": 0.76, "rev-vdW-DF2": 0.75, "RPBE": -0.22, "ωB97M-V": 0.89}, "agreement": "The slab's 4 methods with dispersion agree on the sign, and span 0.17 eV, or 18% of r²SCAN+rVV10's value. RPBE, without dispersion, has the opposite sign to r²SCAN+rVV10."}], "rate_constants": {"about": "log₁₀ of rates in s⁻¹ over one saddle at one site, by harmonic transition-state theory. Each takes its method's energies, and r²SCAN+rVV10's quantum vibrations of the atoms that the zero-point terms cover, with those under 50 cm⁻¹ raised to that. The spread is that of the methods with dispersion. It isn't the whole error, since tunnelling, other paths, anharmonic motion and the other atoms' entropy are left out. None is given where a barrier is too low for the theory, or from a molecule that the method binds by under 3kT. They haven't been checked against measurements, and aren't rates of growth or etching.", "tables": [{"of": "From the adsorbed complex over the saddle. The molecule can desorb instead, so this doesn't rank gases by how readily they react. The products lie above this saddle, so the whole step can be far slower.", "rates": [{"celsius": 100, "log10_per_second": {"r²SCAN+rVV10": 11.2, "HSE06-D3(BJ)": 10.7, "rev-vdW-DF2": 10.5, "RPBE": null, "ωB97M-V": 10.9}, "spread_in_decades": 0.7}, {"celsius": 200, "log10_per_second": {"r²SCAN+rVV10": 11.5, "HSE06-D3(BJ)": 11.1, "rev-vdW-DF2": 10.9, "RPBE": null, "ωB97M-V": 11.3}, "spread_in_decades": 0.6}, {"celsius": 300, "log10_per_second": {"r²SCAN+rVV10": 11.7, "HSE06-D3(BJ)": 11.3, "rev-vdW-DF2": 11.2, "RPBE": null, "ωB97M-V": 11.5}, "spread_in_decades": 0.5}, {"celsius": 400, "log10_per_second": {"r²SCAN+rVV10": 11.8, "HSE06-D3(BJ)": 11.5, "rev-vdW-DF2": 11.4, "RPBE": null, "ωB97M-V": 11.6}, "spread_in_decades": 0.4}]}]}, "states": {"about": "All of these are r²SCAN+rVV10's, unless a key names another method. An atom's number is its place in the cell, and a bonded neighbour is any atom within about 1.3 times the sum of the covalent radii, which at a saddle can be a mere contact. Energies count from the surface before the step, with any arriving gas far away. An imaginary wavenumber is from DFT's curvature along a direction that the optimiser's model gave, so its size is a lower limit. Stiff vibrations are the harmonic ones above 1300 cm⁻¹, of the atoms around the reacting bonds alone. A slab's gap and edges are those of the whole thin slab at its k-points, surface states and underside included, so they aren't the material's own. Those points omit Γ, so they can overstate even the slab's gap, and serve only to compare states. Where a molecule has no bound empty level, its LUMO is a state of its box. The dipole is the whole cell's, and is positive where its positive end is on top.", "in_order": [{"state": "the surface before the step", "is": "a minimum", "lengths_Å": {"O118–H125": 0.97}, "stiff_vibrations_per_cm": [2971, 3618], "bonded_neighbours_Å": {"O117": "H120 1.00, Ti107 1.77", "O118": "H125 0.97, Ti104 1.84", "H125": "O118 0.97"}, "bader_charges_e": {"O117": -1.17, "O118": -1.18, "H125": 0.62}, "gap_eV": {"r²SCAN+rVV10": 3.1, "HSE06-D3(BJ)": 4.25}, "band_edges_from_the_vacuum_eV": {"r²SCAN+rVV10": {"highest_filled": -8.0, "lowest_empty": -4.9}, "HSE06-D3(BJ)": {"highest_filled": -8.79, "lowest_empty": -4.54}}, "dipole_e_Å": 0.01}, {"state": "the arriving gas", "is": "a molecule of TiC₁₂H₂₈O₄", "lengths_Å": {"Ti127–O142": 1.8}, "stiff_vibrations_per_cm": [1306, 1348, 2973], "bonded_neighbours_Å": {"Ti127": "O131 1.80, O142 1.80, O153 1.81, O164 1.81", "O142": "C140 1.41, Ti127 1.80"}, "bader_charges_e": {"Ti127": 2.26, "O142": -1.17}, "homo_lumo_gap_eV": {"r²SCAN+rVV10": 4.69, "HSE06-D3(BJ)": 5.96}}, {"state": "the adsorbed complex", "is": "a minimum off the path, the lowest that was found with the gas whole, which may lie at another site", "energy_eV": -1.58, "lengths_Å": {"Ti127–O142": 1.85, "O142–H126": 1.6, "O164–H124": 1.63}, "stiff_vibrations_per_cm": [1305, 1363, 2783, 3008, 3509], "bonded_neighbours_Å": {"H124": "O115 1.00", "H126": "O123 1.01", "Ti127": "O131 1.76, O153 1.79, O164 1.84, O142 1.85", "O142": "C140 1.44, Ti127 1.85", "O164": "C162 1.43, Ti127 1.84"}, "bader_charges_e": {"H124": 0.65, "H126": 0.65, "Ti127": 2.26, "O142": -1.17, "O164": -1.18, "sum over the atoms from the gas": 0.1}, "gap_eV": {"r²SCAN+rVV10": 2.44, "HSE06-D3(BJ)": 3.56}, "dipole_e_Å": 0.71}, {"state": "the path's start", "is": "a minimum", "energy_eV": -1.41, "lengths_Å": {"H125–O142": 1.42, "Ti127–O117": 2.44, "O118–H125": 1.06, "Ti127–O142": 1.91}}, {"state": "the saddle", "is": "a saddle", "energy_eV": -1.41, "lengths_Å": {"H125–O142": 1.28, "Ti127–O117": 2.38, "O118–H125": 1.14, "Ti127–O142": 1.94}, "angles_deg": {"O118–H125–O142": 173, "Ti127–O142–H125": 127, "O142–Ti127–O117": 85}, "imaginary_wavenumber_per_cm": 163, "stiff_vibrations_per_cm": [1312, 1394, 1410, 3034, 3075], "bonded_neighbours_Å": {"O117": "H120 1.00, Ti107 1.82, Ti127 2.38", "O118": "H125 1.14, Ti104 1.78", "H125": "O118 1.14", "Ti127": "O164 1.79, O131 1.80, O153 1.81, O142 1.94, O117 2.38", "O142": "C140 1.45, Ti127 1.94"}, "bader_charges_e": {"O117": -1.21, "O118": -1.16, "H125": 0.65, "Ti127": 2.29, "O142": -1.18}, "gap_eV": {"r²SCAN+rVV10": 2.01, "HSE06-D3(BJ)": 3.1}, "dipole_e_Å": 0.49}, {"state": "the path's end", "is": "a minimum", "energy_eV": -1.48, "lengths_Å": {"H125–O142": 1.03, "Ti127–O117": 2.25, "O118–H125": 1.51, "Ti127–O142": 2.03}, "stiff_vibrations_per_cm": [1314, 1380, 1463, 2542, 2961, 3079], "bonded_neighbours_Å": {"O117": "H120 1.00, Ti107 1.85, Ti127 2.25", "O118": "Ti104 1.72", "H125": "O142 1.03", "Ti127": "O164 1.78, O153 1.79, O131 1.80, O142 2.03, O117 2.25", "O142": "H125 1.03, C140 1.47, Ti127 2.03"}, "bader_charges_e": {"O117": -1.23, "O118": -1.11, "H125": 0.66, "Ti127": 2.29, "O142": -1.21}, "gap_eV": {"r²SCAN+rVV10": 2.38, "HSE06-D3(BJ)": 3.48}, "dipole_e_Å": 0.72}, {"state": "the surface after the step", "is": "a minimum", "lengths_Å": {"Ti127–O117": 1.95}, "stiff_vibrations_per_cm": [2098], "bonded_neighbours_Å": {"O117": "H120 1.05, Ti107 1.90, Ti127 1.95", "O118": "Ti104 1.68", "Ti127": "O131 1.76, O164 1.76, O153 1.78, O117 1.95"}, "bader_charges_e": {"O117": -1.26, "O118": -1.04, "Ti127": 2.27}, "gap_eV": {"r²SCAN+rVV10": 2.58, "HSE06-D3(BJ)": 3.72}, "band_edges_from_the_vacuum_eV": {"r²SCAN+rVV10": {"highest_filled": -6.69, "lowest_empty": -4.11}, "HSE06-D3(BJ)": {"highest_filled": -7.48, "lowest_empty": -3.76}}, "dipole_e_Å": 0.57}, {"state": "the leaving gas", "is": "a molecule of C₃H₈O", "lengths_Å": {"H125–O142": 0.96}, "stiff_vibrations_per_cm": [1339, 1391, 2953, 3811], "bonded_neighbours_Å": {"H125": "O142 0.96", "O142": "H125 0.96, C140 1.43"}, "bader_charges_e": {"H125": 0.55, "O142": -1.11}, "homo_lumo_gap_eV": {"r²SCAN+rVV10": 6.31, "HSE06-D3(BJ)": 6.9}}]}, "structures": {"about": "Positions in Å of the reacting groups and the atoms that hold them, with the vacuum along +z. The slab is periodic in its plane, so two bonded atoms may be printed a cell apart. The minima and saddles are r²SCAN+rVV10's.", "the path's start": "Ti104 7.55 1.38 15.51; Ti107 3.79 1.43 15.57; O117 3.95 2.37 17.11; O118 7.59 2.40 16.99; H120 3.85 3.36 17.11; H125 6.97 2.06 17.78; Ti127 4.50 2.00 19.45; C128 3.00 2.38 22.74; C129 4.26 1.57 22.48; C130 3.99 0.07 22.52; O131 4.80 1.93 21.22; H132 3.22 3.45 22.71; H133 2.25 2.16 21.98; H134 2.59 2.14 23.72; H135 5.01 1.82 23.23; H136 3.27 -0.20 21.75; H137 4.91 -0.49 22.36; H138 3.58 -0.21 23.50; C139 7.66 0.57 20.56; C140 7.00 0.30 19.22; C141 6.16 -0.97 19.21; O142 6.20 1.42 18.79; H143 8.23 1.50 20.52; H144 6.91 0.67 21.35; H145 8.34 -0.24 20.82; H146 7.79 0.20 18.47; H147 5.70 -1.10 18.23; H148 6.79 -1.84 19.42; H149 5.37 -0.92 19.95; C150 2.85 5.49 20.24; C151 4.26 4.93 20.12; C152 5.23 5.94 19.54; O153 4.23 3.78 19.30; H154 2.84 6.35 20.92; H155 2.49 5.82 19.26; H156 2.16 4.73 20.62; H157 4.61 4.62 21.12; H158 4.89 6.28 18.56; H159 6.22 5.50 19.42; H160 5.31 6.81 20.20; C161 0.77 0.87 19.59; C162 1.94 0.31 18.81; C163 1.99 -1.21 18.85; O164 3.15 0.81 19.32; H165 -0.17 0.52 19.16; H166 0.78 1.96 19.56; H167 0.82 0.54 20.63; H168 1.85 0.63 17.76; H169 1.08 -1.64 18.40; H170 2.86 -1.59 18.32; H171 2.05 -1.56 19.89", "the saddle": "Ti104 7.55 1.38 15.52; Ti107 3.79 1.43 15.56; O117 3.97 2.36 17.11; O118 7.57 2.40 16.97; H120 3.85 3.35 17.09; H125 6.90 2.02 17.81; Ti127 4.48 2.01 19.41; C128 3.07 2.37 22.75; C129 4.31 1.55 22.44; C130 4.04 0.06 22.49; O131 4.82 1.92 21.17; H132 3.29 3.44 22.72; H133 2.29 2.16 22.01; H134 2.69 2.12 23.74; H135 5.09 1.80 23.17; H136 3.30 -0.21 21.73; H137 4.95 -0.51 22.30; H138 3.66 -0.22 23.47; C139 7.70 0.68 20.53; C140 7.04 0.35 19.21; C141 6.20 -0.91 19.24; O142 6.23 1.46 18.75; H143 8.27 1.60 20.46; H144 6.96 0.79 21.32; H145 8.38 -0.13 20.81; H146 7.81 0.23 18.45; H147 5.74 -1.08 18.26; H148 6.82 -1.78 19.48; H149 5.40 -0.84 19.98; C150 2.80 5.47 20.31; C151 4.20 4.92 20.13; C152 5.15 5.94 19.53; O153 4.15 3.78 19.30; H154 2.81 6.33 20.98; H155 2.40 5.80 19.34; H156 2.13 4.71 20.72; H157 4.60 4.60 21.11; H158 4.76 6.30 18.57; H159 6.13 5.50 19.35; H160 5.27 6.80 20.20; C161 0.78 0.90 19.60; C162 1.93 0.31 18.80; C163 1.94 -1.21 18.86; O164 3.16 0.80 19.29; H165 -0.18 0.57 19.19; H166 0.81 1.99 19.57; H167 0.84 0.58 20.64; H168 1.83 0.63 17.76; H169 1.03 -1.62 18.43; H170 2.80 -1.60 18.30; H171 2.03 -1.55 19.89", "the path's end": "Ti104 7.55 1.37 15.53; Ti107 3.79 1.41 15.55; O117 3.97 2.35 17.14; O118 7.64 2.42 16.89; H120 3.83 3.34 17.06; H125 6.68 1.97 17.97; Ti127 4.30 2.04 19.35; C128 2.95 2.30 22.68; C129 4.24 1.55 22.37; C130 4.05 0.04 22.45; O131 4.72 1.92 21.09; H132 3.11 3.38 22.64; H133 2.19 2.03 21.95; H134 2.59 2.04 23.68; H135 5.01 1.85 23.10; H136 3.33 -0.28 21.70; H137 4.99 -0.48 22.28; H138 3.68 -0.24 23.44; C139 7.66 0.79 20.53; C140 7.01 0.42 19.22; C141 6.16 -0.84 19.27; O142 6.17 1.52 18.74; H143 8.24 1.71 20.42; H144 6.92 0.94 21.32; H145 8.34 -0.01 20.83; H146 7.77 0.30 18.45; H147 5.73 -1.04 18.29; H148 6.78 -1.69 19.56; H149 5.35 -0.74 20.00; C150 2.50 5.49 20.31; C151 3.90 4.92 20.16; C152 4.87 5.93 19.55; O153 3.84 3.77 19.33; H154 2.52 6.37 20.97; H155 2.11 5.80 19.34; H156 1.83 4.75 20.74; H157 4.28 4.60 21.14; H158 4.49 6.30 18.60; H159 5.85 5.47 19.38; H160 5.00 6.77 20.23; C161 0.64 0.86 19.54; C162 1.81 0.28 18.77; C163 1.86 -1.23 18.84; O164 3.03 0.80 19.27; H165 -0.30 0.52 19.10; H166 0.65 1.95 19.50; H167 0.67 0.54 20.58; H168 1.74 0.59 17.72; H169 0.95 -1.67 18.42; H170 2.72 -1.62 18.30; H171 1.94 -1.56 19.88"}, "notes_on_the_results": {"doubts": ["Another proposed path, which might be lower, came to nothing in DFT. It reacted in another way first.", "One of the potential's lowest adsorbed complexes reacted as DFT relaxed it, by this step or another, so there may be a way with no barrier, or a deeper well before the saddle.", "This path's product lies 0.7 eV above the lowest that was found in r²SCAN+rVV10, so the rise to it is this path's alone, and the step's may be far lower."]}, "run_times": ["search for the step's paths with the learned potential PET-MAD and D3(BJ) (171 atoms): 8,427 s on 16 vCPUs (AMD EPYC).", "first guesses at the step's saddles with the learned potential PET-MAD and D3(BJ) (171 atoms): 1,009 s on 16 vCPUs (AMD EPYC).", "searches for saddles and their ends with a learned potential, and not DFT, 3 runs (171 atoms): 43 to 352 s each on one shared H100.", "turning groups about their bonds, with no energies: 3 s on 4 vCPUs (AMD EPYC).", "relaxations with a learned potential, and not DFT, 2 runs (159 to 171 atoms): 52 to 69 s each on one shared H100.", "checks of the proposed structures with the learned potential PET-MAD and D3(BJ), 2 runs (171 atoms): 138 to 945 s each on 8 vCPUs (AMD EPYC).", "r²SCAN+rVV10 relaxation in our DFT code, with the learned potential PET-MAD choosing the steps, 12 runs (126 to 171 atoms): 88 to 698 s each on 16 vCPUs (AMD EPYC, Intel Xeon).", "r²SCAN+rVV10 single point in our DFT code, with a search for lower electronic states, 15 runs (126 to 171 atoms): 220 to 576 s each on 16 vCPUs (AMD EPYC, Intel Xeon).", "r²SCAN+rVV10 relaxation of a molecule in our DFT code, with the learned potential PET-MAD choosing the steps (45 atoms): 53 s on 16 vCPUs (AMD EPYC).", "r²SCAN+rVV10 single point of a molecule in our DFT code, with a search for lower electronic states (45 atoms): 74 s on 16 vCPUs (AMD EPYC).", "r²SCAN+rVV10 search for saddles and their ends in our DFT code, with the learned potential PET-MAD choosing the steps (171 atoms): 4,779 s on 16 vCPUs (AMD EPYC).", "search for the lowest product with the learned potential PET-MAD and D3(BJ) (171 atoms): 931 s on 16 vCPUs (AMD EPYC).", "r²SCAN+rVV10 relaxation of a molecule in our DFT code, with the learned potential PET-MAD choosing the steps, 2 runs (12 atoms): 30 to 37 s each on 8 vCPUs (Intel Xeon).", "r²SCAN+rVV10 single point of a molecule in our DFT code, with a search for lower electronic states, 2 runs (12 atoms): 42 to 45 s each on 8 vCPUs (Intel Xeon).", "rev-vdW-DF2 single point in our DFT code, with a search for lower electronic states, 2 runs (126 to 159 atoms): 188 to 213 s each on 16 vCPUs (AMD EPYC).", "RPBE single point in our DFT code, with a search for lower electronic states, 2 runs (126 to 159 atoms): 149 to 190 s each on 16 vCPUs (AMD EPYC).", "HSE06-D3(BJ) single point in our DFT code, with a search for lower electronic states, 2 runs (126 to 159 atoms): 33 to 56 s each on one H200.", "ωB97M-V single point in our DFT code, with a search for lower electronic states (159 atoms): 109 s on one H200.", "rev-vdW-DF2 single point of a molecule in our DFT code, with a search for lower electronic states (45 atoms): 37 s on 16 vCPUs (AMD EPYC).", "RPBE single point of a molecule in our DFT code, with a search for lower electronic states (45 atoms): 30 s on 16 vCPUs (AMD EPYC).", "HSE06-D3(BJ) single point of a molecule in our DFT code, with a search for lower electronic states (45 atoms): 26 s on one H200.", "ωB97M-V single point of a molecule in our DFT code, with a search for lower electronic states (45 atoms): 27 s on one H200.", "rev-vdW-DF2 single point of a molecule in our DFT code, with a search for lower electronic states (12 atoms): 24 s on 8 vCPUs (AMD EPYC).", "RPBE single point of a molecule in our DFT code, with a search for lower electronic states (12 atoms): 21 s on 8 vCPUs (AMD EPYC).", "HSE06-D3(BJ) single point of a molecule in our DFT code, with a search for lower electronic states (12 atoms): 29 s on 8 vCPUs (AMD EPYC).", "ωB97M-V single point of a molecule in our DFT code, with a search for lower electronic states (12 atoms): 89 s on 8 vCPUs (AMD EPYC).", "ωB97M-V single point in our DFT code, with a search for lower electronic states (126 atoms): 94 s on one H100.", "rev-vdW-DF2 single points on 4 structures in our DFT code, with a search for lower electronic states (171 atoms): 712 s on 16 vCPUs (AMD EPYC).", "RPBE single points on 4 structures in our DFT code, with a search for lower electronic states (171 atoms): 960 s on 16 vCPUs (Intel Xeon).", "HSE06-D3(BJ) single points on 4 structures in our DFT code, with a search for lower electronic states (171 atoms): 162 s on one H200.", "ωB97M-V single points on 4 structures in our DFT code, with a search for lower electronic states (171 atoms): 416 s on one H200.", "r²SCAN+rVV10 force constants by finite differences in our DFT code, 6 runs (45 to 171 atoms): 291 to 2,797 s each on 16 vCPUs (AMD EPYC).", "r²SCAN+rVV10 force constants by finite differences in our DFT code (12 atoms): 122 s on 8 vCPUs (AMD EPYC)."]}